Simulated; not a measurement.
{"formula": "La3Pt3Bi4", "space_group": "I-43d", "property": "optical response and colour of a metal", "method": {"name": "r²SCAN+rVV10", "program": "dft", "known_error": "In our tests on 21 metals, its reflectance near 633 nm missed the measured one by 4 percentage points in the median, but by 19 to 28 in copper, TiN and AuAl₂, and in an earlier test by 38 in VN."}, "notes": ["The spectrum is that of independent particles, without local fields or spin–orbit coupling. The free electrons' damping isn't calculated, but taken as 0.1 eV. The transitions between bands are smeared by 0.1 eV, and their lifetimes, which would smooth peaks and dips, are left out.", "A reflectance is a flat surface's at normal incidence, and the colour is that of its mirror reflection in daylight. They and ε are means over polarisations. The film is free-standing and has that mean ε, and the sunlight is AM1.5G. The sphere is far smaller than the wavelength, and a value for a range is a mean over photon energy. The dip is the lowest clear local minimum from 390 to 750 nm, and its place is only rough.", "r²SCAN+rVV10 misplaces the f levels of La, so the transitions from or to them are unreliable.", "The lowest plasmon is taken as the first energy at which ε₁ rises through zero with an ε₂ under 2, or under 5 if that zero is sharp. The strongest peak of energy loss can lie far higher. Over 8 eV ε₁ often grazes zero, so the plasmon can be many eV wide, and another zero could have counted. Its energy hasn't been tested against measurement."], "structure": {"cell": {"a": 10.172}, "sites": [["La", "12a", 0.375, 0, 0.25], ["Pt", "12b", 0.875, 0, 0.25], ["Bi", "16c", 0.0845, 0.0845, 0.0845]], "relaxed_in": "r²SCAN+rVV10", "starting_structure": "a calculated one from the Materials Project"}, "values": {"unscreened_plasma_energy_of_free_electrons_eV": 1.63, "lowest_plasmon_eV": 12.77, "interband_onset_eV": null, "reflectance_percent": {"450 nm": 43, "550 nm": 49, "633 nm": 50, "650 nm": 48}, "permittivity_at_633_nm": {"ε1": 14, "ε2": 22}, "dip_in_reflectance": {"wavelength_nm": 440, "reflectance_percent": 43}, "interband_ε2": {"0.5 eV": 78, "0.75 eV": 38, "1 eV": 11, "1.25 eV": 11, "1.5 eV": 8.5, "2 eV": 24, "3 eV": 16, "5 eV": 10}, "colour_CIELAB": {"L*": 75, "a*": 2, "b*": 5, "C*": 6}, "sunlight_absorbed_by_an_opaque_piece_percent": 52, "daylight_through_a_10_nm_film_percent": 24, "absorption_of_a_small_sphere_in_water_um2_per_um3": {"400 to 700 nm": 12, "700 to 1350 nm": 7.0}, "mean_interband_ε2_from_800_to_2500_nm": 23}, "ground_state": {"method": "r²SCAN+rVV10", "program": "dft", "energy_above_hull_meV_per_atom": 9, "magnetic_order": "none"}, "notes_on_the_results": {"notes": ["The mean ε₁ first rises through zero at 1.11 eV, but with an ε₂ of 11 that is too damped to count as a plasmon. The lowest zero that is sharp, or has little loss, is the plasmon at 12.77 eV.", "Up to 8 eV, the mean ε₂ of the transitions between bands has a local peak of 24 at 2.0 eV. It is already over 1 at 0.3 eV, the lowest energy that is looked at, so no onset is given. A clear window, in which it stays under 1 just above the plasmon, is looked for only where the plasmon lies under 5 eV.", "Between 0.5 and 5 eV, a small sphere of it in water absorbs with its most prominent peak at 1.06 eV, where its cross-section for each volume is 10 μm² per μm³ and ε is −2.5 + 11i. By 5 eV that cross-section has risen further, to 49. The sphere's plasmon needs ε₁ near −3.5 and a small ε₂."]}, "run_times": {"this_property": ["r²SCAN+rVV10 single point with independent-particle optics (20 atoms, 5×5×5 k-mesh, 246 empty bands): 19 min on 16 vCPUs (AMD EPYC)."]}}